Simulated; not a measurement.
{"material": "ZrGe₂ on β-Ga₂O₃(100)", "family": "contacts to zinc oxide and gallium oxide", "design": {"semiconductor": "beta-Ga2O3", "face": "(100)", "contact": "ZrGe2"}, "name": "ZrGe₂ on β-Ga₂O₃(100)", "semiconductor": "beta-Ga2O3", "semiconductor_face": "(100)", "contact": "ZrGe2", "contact_structure": "C49", "contact_space_group": "Cmcm", "spin": "none, so any magnetic order is left out", "terminating_element": null, "segregated_element": null, "method": "Periodic cells of alternating semiconductor and contact, each with two interfaces and its own orientation of the contact, which takes the strain. The learned potential PET-MAD chose each cell's endings and arrangement. The DFT code then relaxed all but the semiconductor's middle in r²SCAN (PAW, 480 eV). A barrier joins r²SCAN's Fermi level to the bulk's HSE06 band edges through the electrostatic potential in that middle. It and the interface energy are means of the cell's two interfaces. The interface energy is against the bulk semiconductor and the strained contact, whose strain energy is the learned potential's, at the chemical potentials given, which are in the middle of any range that is left free, and against the pure element for any added atoms. That with no reservoir has each cell at the potentials that favour it least, of those that the two crystals allow. A relaxation has settled once its forces are under 0.12 eV/Å and the next step promises under 0.03 eV, or once they are under 0.35 eV/Å and two steps have gained under 0.03 eV.", "check_against_measurements": {"summary": "This method failed its comparison with measurements on such contacts. Against published electron barriers of 28 contacts on ZnO and β-Ga₂O₃, it was 0.57 eV off (root mean square), and 0.28 eV too low on average. The difference between two contacts was 0.75 eV off, which is worse than the 0.25 eV of predicting none, as it makes barriers vary with the metal far more than measured ones do. Compounds and interface energies are unchecked. That comparison came before the search was made to favour stoichiometric faces, and a rerun of most of its cases was still worse than predicting none. The calculated gaps of ZnO and β-Ga₂O₃ are only 2.50 and 4.19 eV, against a measured 3.35 (as quoted in Allen's thesis, University of Canterbury, 2008) and 4.88 (as quoted by Mock et al., Physical Review B 96, 245205, 2017), so hole barriers are probably too low. So these values are this method's, and aren't known to be a real contact's.", "properties": {}}, "notes": ["every interface is clean and at 0 K; the search lets the outer 3 to 4 Å of each crystal mix, which for a reactive metal can take up most or all of the contact, as that may be only 11 Å thick", "the search is short and can miss the lowest arrangement, and the barriers have no image lowering or band bending", "the k-mesh is shifted to leave out the zone's centre, so states at a band's very edge aren't sampled; a negative barrier means that the Fermi level lies in the band, and its size is rough", "in choosing the cells, any more or less O than a stoichiometric face has was priced at whichever end of the semiconductor's range of chemical potentials favours it least"], "caution": "Some of these results are doubtful; see the notes after them.", "electron_barrier_eV": 0.27, "hole_barrier_eV": 3.91, "hse06_band_gap_eV": 4.19, "interface_energy_J_per_m2": -1.14, "interface_energy_with_no_reservoir_J_per_m2": 0.79, "values_are": "means over the cells", "cells_without_a_result": 0, "barrier_standard_error_eV": 0.19, "barrier_standard_error_is": "from the 0.27 eV by which such a contact's cells usually scatter", "chemical_potentials_against_the_elements_eV": {"Ga": -2.61, "O": -1.74, "Zr": -0.94, "Ge": -0.47}, "cells": [{"contact_face": "(010)", "contact_strains_percent": [1.8, -3.5], "area_angstrom2": 70.6, "formula": "Ga69Ge40O111Zr27", "electron_barrier_eV": 0.3, "hole_barrier_eV": 3.89, "interface_energy_J_per_m2": -1.56, "rough_electron_barriers_at_the_semiconductors_upper_and_lower_faces_from_the_field_in_its_middle_eV": [0.08, 0.52], "k_mesh": [4, 4, 1], "largest_force_eV_per_angstrom": 0.074, "relaxation_settled": true, "thickest_mixed_layer_angstrom": 1.1, "contact_atoms": 67, "contact_atoms_over_3.6_angstrom_from_the_semiconductors": 41, "structure_from_the_learned_potential": {"lattice_angstrom": [[6.077, 5.808, 0.0], [-6.077, 5.808, 0.0], [0.04, 1.262, 44.987]], "species": ["Ge", "Ge", "Ge", "Ge", "Ge", "Ge", "Ge", "Ge", "Ge", "Ge", "Zr", "Zr", "Zr", "Zr", "Zr", "O", "O", "O", "O", "O", "O", "O", "Ga", "O", "O", "O", "O", "O", "O", "Ga", "Ga", "O", "O", "Ga", "Ga", "Ga", "Ga", "Ga", "Ga", "O", "O", "O", "O", "O", "O", "O", "O", "Ga", "Ga", "Ga", "Ga", "Ga", "Ga", "Ga", "Ga", "O", "O", "O", "O", "O", "O", "O", "O", "O", "O", "O", "O", "O", "O", "O", "O", "Ga", "Ga", "Ga", "Ga", "Ga", "Ga", "Ga", "Ga", "O", "O", "O", "O", "O", "O", "O", "O", "Ga", "Ga", "Ga", "Ga", "Ga", "Ga", "Ga", "Ga", "O", "O", "O", "O", "O", "O", "O", "O", "O", "O", "O", "O", "O", "O", "O", "O", "Ga", "Ga", "Ga", "Ga", "Ga", "Ga", "Ga", "Ga", "O", "O", "O", "O", "O", "O", "O", "O", "Ga", "Ga", "Ga", "Ga", "Ga", "Ga", "Ga", "Ga", "O", "O", "O", "O", "O", "O", "O", "O", "O", "O", "O", "O", "O", "O", "O", "O", "Ga", "Ga", "Ga", "Ga", "Ga", "Ga", "Ga", "Ga", "O", "O", "O", "O", "O", "O", "O", "O", "Ga", "Ga", "Ga", "Ga", "Ga", "O", "Ga", "Ga", "O", "O", "O", "O", "Ga", "O", "O", "O", "O", "O", "O", "O", "Ga", "O", "Zr", "Ga", "Zr", "Zr", "O", "O", "O", "Ga", "Ga", "Zr", "Zr", "Zr", "Zr", "Ge", "Ge", "Ge", "Ge", "Ge", "Ge", "Ge", "Ge", "Ge", "Ge", "Zr", "Zr", "Zr", "Zr", "Zr", "Ge", "Ge", "Ge", "Ge", "Ge", "Ge", "Ge", "Ge", "Ge", "Ge", "Zr", "Zr", "Zr", "Zr", "Zr", "Ge", "Ge", "Ge", "Ge", "Ge", "Ge", "Ge", "Ge", "Ge", "Ge", "Zr", "Zr", "Zr", "Zr", "Zr"], "cartesian_positions_angstrom": [[0.506, 6.443, -16.187], [-0.815, 3.004, -16.202], [2.896, 7.657, -16.16], [0.504, 0.749, -16.046], [4.122, 5.375, -15.96], [-1.965, 5.307, -16.004], [-3.191, 7.623, -16.0], [-0.742, 8.808, -15.945], [1.798, 4.15, -15.972], [-4.403, 4.187, -15.931], [-0.066, 4.571, -14.046], [1.262, 7.906, -13.829], [-1.526, 1.632, -13.788], [-1.493, 10.064, -13.373], [-4.518, 6.921, -13.33], [-0.03, 6.34, -13.101], [5.851, 5.874, -13.064], [0.129, 2.784, -13.045], [3.01, 8.474, -13.002], [-2.98, 5.808, -12.966], [-2.864, 8.536, -12.847], [-0.053, 8.888, -12.672], [-1.67, 7.013, -12.626], [-1.509, 1.65, -11.143], [1.51, 1.578, -11.098], [4.422, 4.338, -11.109], [-1.482, 4.246, -11.007], [1.464, 4.24, -11.014], [1.539, 7.435, -11.031], [-3.022, 2.968, -10.925], [-0.025, 2.957, -10.851], [1.561, 10.031, -10.891], [-1.49, 7.412, -10.832], [2.956, 3.038, -10.797], [0.122, 8.754, -10.73], [4.543, 5.921, -10.087], [1.525, 5.853, -10.065], [-4.555, 5.827, -10.01], [-1.507, 5.73, -9.895], [-0.031, 0.059, -9.044], [3.046, 5.856, -9.038], [0.047, 5.863, -8.977], [-3.054, 5.901, -8.971], [-3.015, 2.885, -8.949], [0.006, 2.871, -8.934], [3.022, 2.913, -8.916], [-0.012, 8.731, -8.872], [1.556, 8.736, -7.867], [-1.517, 2.913, -7.871], [1.504, 2.931, -7.843], [-1.54, 8.737, -7.832], [3.038, 5.755, -7.053], [-0.009, 11.554, -7.051], [0.015, 5.748, -7.025], [-3.043, 5.746, -7.021], [-1.512, 4.544, -7.044], [-4.56, 4.545, -7.022], [4.549, 4.545, -7.001], [1.527, 4.537, -6.991], [1.532, 7.154, -6.901], [4.56, 7.146, -6.902], [-4.567, 7.149, -6.898], [-1.522, 7.147, -6.895], [-3.036, 5.958, -5.067], [0.003, 0.15, -5.072], [-0.002, 5.96, -5.067], [3.038, 5.962, -5.068], [-3.038, 8.578, -4.931], [0.0, 2.77, -4.931], [0.0, 8.578, -4.931], [3.038, 8.578, -4.931], [-1.519, 7.369, -4.864], [1.519, 1.561, -4.864], [1.519, 7.369, -4.864], [-1.519, 1.561, -4.864], [-3.038, 4.38, -4.054], [0.0, 10.188, -4.054], [0.0, 4.38, -4.054], [3.038, 4.38, -4.054], [-1.519, 4.423, -3.02], [-4.557, 4.423, -3.02], [1.519, 4.423, -3.02], [4.557, 4.423, -3.02], [-1.519, 7.234, -2.931], [-4.557, 7.234, -2.931], [1.519, 7.234, -2.931], [4.557, 7.234, -2.931], [0.0, 7.276, -1.897], [-3.038, 7.276, -1.897], [3.038, 7.276, -1.897], [0.0, 1.469, -1.897], [-1.519, 4.288, -1.087], [1.519, 10.096, -1.087], [1.519, 4.288, -1.087], [-1.519, 10.096, -1.087], [0.0, 3.079, -1.02], [-3.038, 3.079, -1.02], [3.038, 3.079, -1.02], [0.0, 8.886, -1.02], [0.0, 5.69, -0.913], [-3.038, 5.69, -0.913], [3.038, 5.69, -0.913], [0.0, 11.498, -0.913], [-1.519, 4.504, 0.913], [-4.557, 4.504, 0.913], [1.519, 4.504, 0.913], [4.557, 4.504, 0.913], [-1.519, 7.116, 1.02], [-4.557, 7.116, 1.02], [1.519, 7.116, 1.02], [4.557, 7.116, 1.02], [0.0, 5.907, 1.087], [-3.038, 5.907, 1.087], [3.038, 5.907, 1.087], [0.0, 0.099, 1.087], [-1.519, 2.918, 1.897], [1.519, 8.726, 1.897], [1.519, 2.918, 1.897], [-1.519, 8.726, 1.897], [0.0, 2.961, 2.931], [-3.038, 2.961, 2.931], [3.038, 2.961, 2.931], [0.0, 8.769, 2.931], [0.0, 5.772, 3.02], [-3.038, 5.772, 3.02], [3.038, 5.772, 3.02], [0.0, 11.58, 3.02], [1.519, 5.814, 4.054], [-1.519, 5.814, 4.054], [4.557, 5.814, 4.054], [-4.557, 5.814, 4.054], [0.0, 2.826, 4.864], [3.038, 8.634, 4.864], [-3.038, 8.634, 4.864], [0.0, 8.634, 4.864], [1.519, 1.616, 4.931], [-1.519, 1.616, 4.931], [-1.519, 7.424, 4.931], [1.519, 7.424, 4.931], [1.524, 4.233, 5.069], [-1.52, 4.234, 5.071], [-1.525, 10.041, 5.071], [1.523, 10.041, 5.073], [-0.004, 8.862, 6.902], [-3.033, 3.054, 6.912], [-0.0, 3.039, 6.896], [3.035, 3.043, 6.93], [-0.012, 5.662, 6.982], [0.012, 11.472, 6.985], [3.041, 5.644, 7.021], [-3.045, 5.654, 7.03], [1.505, 4.452, 7.022], [-1.521, 4.453, 7.037], [4.572, 4.453, 7.031], [-4.56, 4.45, 7.044], [-0.036, 7.268, 7.843], [3.05, 7.268, 7.839], [0.032, 1.46, 7.851], [-3.052, 7.266, 7.889], [1.512, 7.31, 8.866], [-1.531, 7.271, 8.939], [4.579, 7.259, 8.91], [1.468, 4.316, 8.97], [-4.568, 7.228, 8.98], [-1.503, 4.338, 9.011], [-1.47, 10.201, 9.005], [1.514, 10.192, 9.043], [3.026, 4.275, 9.892], [-3.019, 4.422, 10.003], [0.002, 4.425, 10.064], [0.01, 10.232, 10.087], [1.4, 7.378, 10.733], [-3.05, 8.528, 10.889], [-1.514, 7.351, 10.892], [4.622, 7.321, 10.774], [-0.014, 6.034, 10.98], [-0.044, 8.645, 11.017], [3.053, 8.575, 10.904], [2.976, 5.847, 10.921], [1.534, 1.552, 10.92], [0.003, 2.805, 11.046], [0.074, 0.158, 11.202], [-2.964, 5.844, 11.23], [1.638, 7.448, 12.707], [1.692, 3.971, 13.072], [4.347, 7.127, 12.687], [-1.753, 7.532, 12.981], [-2.857, 2.912, 12.955], [-4.325, 7.085, 13.151], [2.711, 5.678, 12.991], [-0.032, 3.598, 13.765], [-2.747, 5.6, 13.486], [6.01, 6.083, 13.598], [-4.719, 4.594, 13.814], [4.362, 4.752, 13.779], [-0.59, 5.482, 13.939], [-0.013, 7.763, 13.762], [-3.216, 8.491, 14.007], [-1.371, 2.588, 15.968], [1.158, 9.484, 15.792], [-0.02, 5.88, 15.979], [3.676, 4.706, 15.93], [2.401, 7.049, 15.619], [1.227, 3.457, 16.486], [0.011, 0.295, 16.449], [-2.611, 5.025, 16.441], [-1.351, 8.149, 16.542], [4.037, 6.603, 18.022], [0.618, 7.737, 18.095], [-0.69, 4.246, 18.21], [2.953, 3.041, 18.256], [-4.324, 5.459, 18.208], [0.482, 1.911, 19.034], [1.731, 5.389, 19.056], [2.949, 8.943, 19.037], [-1.875, 6.574, 19.064], [-0.692, 10.079, 19.007], [-1.309, 2.508, 21.206], [-0.08, 6.007, 21.216], [1.127, 9.486, 21.2], [-3.738, 7.16, 21.225], [3.558, 4.842, 21.203], [5.978, 5.991, 21.226], [1.124, 3.673, 21.242], [2.347, 7.166, 21.227], [-2.518, 4.837, 21.248], [-1.292, 8.338, 21.229], [4.161, 6.581, 23.422], [-0.696, 4.256, 23.427], [0.52, 7.746, 23.424], [-4.346, 5.418, 23.426], [2.953, 3.1, 23.425], [0.518, 1.93, 24.203], [1.738, 5.42, 24.2], [2.947, 8.904, 24.214], [-1.911, 6.586, 24.196], [-0.694, 10.069, 24.211], [-1.29, 2.514, 25.932], [-0.088, 6.011, 25.932], [1.114, 9.486, 25.945], [-3.74, 7.174, 25.937], [3.581, 4.843, 25.943], [1.147, 3.682, 26.699], [2.369, 7.144, 26.712], [-2.548, 4.858, 26.684], [-1.324, 8.333, 26.753], [6.008, 6.003, 26.794]]}, "structure_relaxed_in_r2scan": {"lattice_angstrom": [[6.077, 5.808, 0.0], [-6.077, 5.808, 0.0], [-0.089, 1.254, 44.985]], "species": ["Ge", "Ge", "Ge", "Ge", "Ge", "Ge", "Ge", "Ge", "Ge", "Ge", "Zr", "Zr", "Zr", "Zr", "Zr", "O", "O", "O", "O", "O", "O", "O", "Ga", "O", "O", "O", "O", "O", "O", "Ga", "Ga", "O", "O", "Ga", "Ga", "Ga", "Ga", "Ga", "Ga", "O", "O", "O", "O", "O", "O", "O", "O", "Ga", "Ga", "Ga", "Ga", "Ga", "Ga", "Ga", "Ga", "O", "O", "O", "O", "O", "O", "O", "O", "O", "O", "O", "O", "O", "O", "O", "O", "Ga", "Ga", "Ga", "Ga", "Ga", "Ga", "Ga", "Ga", "O", "O", "O", "O", "O", "O", "O", "O", "Ga", "Ga", "Ga", "Ga", "Ga", "Ga", "Ga", "Ga", "O", "O", "O", "O", "O", "O", "O", "O", "O", "O", "O", "O", "O", "O", "O", "O", "Ga", "Ga", "Ga", "Ga", "Ga", "Ga", "Ga", "Ga", "O", "O", "O", "O", "O", "O", "O", "O", "Ga", "Ga", "Ga", "Ga", "Ga", "Ga", "Ga", "Ga", "O", "O", "O", "O", "O", "O", "O", "O", "O", "O", "O", "O", "O", "O", "O", "O", "Ga", "Ga", "Ga", "Ga", "Ga", "Ga", "Ga", "Ga", "O", "O", "O", "O", "O", "O", "O", "O", "Ga", "Ga", "Ga", "Ga", "Ga", "O", "Ga", "Ga", "O", "O", "O", "O", "Ga", "O", "O", "O", "O", "O", "O", "O", "Ga", "O", "Zr", "Ga", "Zr", "Zr", "O", "O", "O", "Ga", "Ga", "Zr", "Zr", "Zr", "Zr", "Ge", "Ge", "Ge", "Ge", "Ge", "Ge", "Ge", "Ge", "Ge", "Ge", "Zr", "Zr", "Zr", "Zr", "Zr", "Ge", "Ge", "Ge", "Ge", "Ge", "Ge", "Ge", "Ge", "Ge", "Ge", "Zr", "Zr", "Zr", "Zr", "Zr", "Ge", "Ge", "Ge", "Ge", "Ge", "Ge", "Ge", "Ge", "Ge", "Ge", "Zr", "Zr", "Zr", "Zr", "Zr"], "cartesian_positions_angstrom": [[0.626, 6.468, -16.145], [-0.681, 3.012, -16.188], [2.971, 7.676, -16.119], [0.58, 0.744, -16.047], [4.232, 5.41, -16.011], [-1.84, 5.313, -15.984], [-3.09, 7.628, -15.909], [-0.645, 8.827, -15.98], [1.905, 4.157, -16.007], [-4.286, 4.197, -15.878], [0.097, 4.591, -14.032], [1.279, 7.89, -13.795], [-1.506, 1.658, -13.792], [-1.529, 10.061, -13.477], [-4.511, 6.898, -13.33], [-0.032, 6.345, -13.066], [5.793, 5.867, -13.08], [0.15, 2.788, -12.985], [3.031, 8.452, -12.933], [-2.99, 5.822, -12.864], [-2.872, 8.554, -12.779], [-0.096, 8.874, -12.668], [-1.662, 7.041, -12.626], [-1.507, 1.646, -11.042], [1.496, 1.589, -11.036], [4.481, 4.298, -11.002], [-1.489, 4.222, -10.939], [1.47, 4.239, -10.946], [1.512, 7.458, -10.956], [-3.033, 2.957, -10.922], [-0.02, 2.944, -10.85], [1.557, 10.039, -10.84], [-1.502, 7.398, -10.8], [2.971, 3.036, -10.795], [0.077, 8.809, -10.741], [4.546, 5.901, -10.046], [1.513, 5.865, -10.041], [-4.551, 5.841, -9.989], [-1.513, 5.734, -9.896], [-0.02, 0.059, -8.987], [3.035, 5.858, -8.99], [0.032, 5.851, -8.936], [-3.051, 5.887, -8.929], [-3.022, 2.894, -8.902], [0.005, 2.88, -8.891], [3.017, 2.912, -8.881], [-0.018, 8.732, -8.846], [1.542, 8.739, -7.864], [-1.52, 2.918, -7.862], [1.502, 2.936, -7.832], [-1.543, 8.739, -7.829], [3.035, 5.752, -7.048], [-0.009, 11.548, -7.044], [0.008, 5.741, -7.018], [-3.046, 5.735, -7.011], [-1.517, 4.532, -6.973], [-4.565, 4.533, -6.961], [4.544, 4.539, -6.952], [1.524, 4.533, -6.934], [1.523, 7.151, -6.867], [4.559, 7.144, -6.866], [-4.564, 7.15, -6.861], [-1.525, 7.148, -6.859], [-3.04, 5.968, -5.027], [-0.002, 0.16, -5.032], [-0.003, 5.97, -5.028], [3.035, 5.972, -5.029], [-3.038, 8.578, -4.931], [0.0, 2.77, -4.931], [0.0, 8.578, -4.931], [3.038, 8.578, -4.931], [-1.519, 7.369, -4.864], [1.519, 1.561, -4.864], [1.519, 7.369, -4.864], [-1.519, 1.561, -4.864], [-3.038, 4.38, -4.054], [0.0, 10.188, -4.054], [0.0, 4.38, -4.054], [3.038, 4.38, -4.054], [-1.519, 4.423, -3.02], [-4.557, 4.423, -3.02], [1.519, 4.423, -3.02], [4.557, 4.423, -3.02], [-1.519, 7.234, -2.931], [-4.557, 7.234, -2.931], [1.519, 7.234, -2.931], [4.557, 7.234, -2.931], [0.0, 7.276, -1.897], [-3.038, 7.276, -1.897], [3.038, 7.276, -1.897], [0.0, 1.469, -1.897], [-1.519, 4.288, -1.087], [1.519, 10.096, -1.087], [1.519, 4.288, -1.087], [-1.519, 10.096, -1.087], [0.0, 3.079, -1.02], [-3.038, 3.079, -1.02], [3.038, 3.079, -1.02], [0.0, 8.886, -1.02], [0.0, 5.69, -0.913], [-3.038, 5.69, -0.913], [3.038, 5.69, -0.913], [0.0, 11.498, -0.913], [-1.519, 4.504, 0.913], [-4.557, 4.504, 0.913], [1.519, 4.504, 0.913], [4.557, 4.504, 0.913], [-1.519, 7.116, 1.02], [-4.557, 7.116, 1.02], [1.519, 7.116, 1.02], [4.557, 7.116, 1.02], [0.0, 5.907, 1.087], [-3.038, 5.907, 1.087], [3.038, 5.907, 1.087], [0.0, 0.099, 1.087], [-1.519, 2.918, 1.897], [1.519, 8.726, 1.897], [1.519, 2.918, 1.897], [-1.519, 8.726, 1.897], [0.0, 2.961, 2.931], [-3.038, 2.961, 2.931], [3.038, 2.961, 2.931], [0.0, 8.769, 2.931], [0.0, 5.772, 3.02], [-3.038, 5.772, 3.02], [3.038, 5.772, 3.02], [0.0, 11.58, 3.02], [1.519, 5.814, 4.054], [-1.519, 5.814, 4.054], [4.557, 5.814, 4.054], [-4.557, 5.814, 4.054], [0.0, 2.826, 4.864], [3.038, 8.634, 4.864], [-3.038, 8.634, 4.864], [0.0, 8.634, 4.864], [1.519, 1.616, 4.931], [-1.519, 1.616, 4.931], [-1.519, 7.424, 4.931], [1.519, 7.424, 4.931], [1.522, 4.225, 5.033], [-1.519, 4.226, 5.039], [-1.522, 10.034, 5.036], [1.523, 10.034, 5.04], [0.001, 8.86, 6.868], [-3.031, 3.052, 6.875], [0.002, 3.041, 6.866], [3.036, 3.041, 6.887], [-0.012, 5.669, 6.933], [0.019, 11.478, 6.941], [3.044, 5.656, 6.953], [-3.039, 5.665, 6.972], [1.508, 4.46, 7.005], [-1.519, 4.458, 7.036], [4.575, 4.46, 7.014], [-4.551, 4.455, 7.04], [-0.031, 7.264, 7.839], [3.049, 7.263, 7.829], [0.042, 1.458, 7.849], [-3.051, 7.262, 7.885], [1.516, 7.299, 8.838], [-1.527, 7.276, 8.906], [4.578, 7.252, 8.866], [1.476, 4.339, 8.918], [-4.559, 7.237, 8.951], [-1.509, 4.348, 8.975], [-1.474, 10.189, 8.944], [1.532, 10.189, 8.993], [3.03, 4.265, 9.858], [-3.018, 4.396, 10.013], [0.007, 4.415, 10.032], [0.014, 10.236, 10.035], [1.422, 7.383, 10.738], [-3.047, 8.536, 10.836], [-1.513, 7.346, 10.896], [4.642, 7.324, 10.756], [0.004, 6.038, 10.909], [-0.022, 8.642, 10.938], [3.05, 8.535, 10.852], [3.002, 5.825, 10.888], [1.54, 1.531, 10.963], [0.011, 2.8, 10.957], [0.035, 0.153, 11.101], [-2.974, 5.859, 11.163], [1.642, 7.394, 12.735], [1.691, 4.01, 13.11], [4.394, 7.141, 12.667], [-1.726, 7.513, 12.889], [-2.807, 2.889, 13.073], [-4.391, 7.1, 12.996], [2.784, 5.636, 12.947], [0.008, 3.661, 13.923], [-2.766, 5.585, 13.498], [6.002, 6.15, 13.71], [-4.689, 4.706, 13.982], [4.388, 4.794, 13.852], [-0.58, 5.536, 13.952], [-0.028, 7.616, 13.775], [-3.217, 8.405, 14.068], [-1.37, 2.575, 16.032], [1.169, 9.475, 15.876], [-0.038, 5.918, 16.044], [3.641, 4.712, 15.967], [2.416, 7.061, 15.72], [1.176, 3.526, 16.586], [-0.044, 0.272, 16.589], [-2.585, 5.03, 16.501], [-1.326, 8.193, 16.624], [4.063, 6.591, 18.14], [0.589, 7.747, 18.204], [-0.732, 4.269, 18.283], [2.932, 3.053, 18.315], [-4.349, 5.469, 18.244], [0.456, 1.926, 19.099], [1.707, 5.401, 19.081], [2.929, 8.947, 19.094], [-1.903, 6.586, 19.118], [-0.708, 10.077, 19.088], [-1.314, 2.516, 21.258], [-0.1, 6.012, 21.261], [1.114, 9.492, 21.26], [-3.756, 7.163, 21.268], [3.542, 4.857, 21.245], [5.973, 5.994, 21.279], [1.109, 3.693, 21.274], [2.327, 7.17, 21.277], [-2.542, 4.837, 21.288], [-1.321, 8.344, 21.283], [4.147, 6.583, 23.458], [-0.711, 4.265, 23.461], [0.502, 7.747, 23.456], [-4.356, 5.427, 23.469], [2.93, 3.103, 23.45], [0.512, 1.936, 24.256], [1.723, 5.426, 24.264], [2.929, 8.906, 24.258], [-1.929, 6.594, 24.263], [-0.717, 10.068, 24.267], [-1.308, 2.525, 25.954], [-0.098, 6.015, 25.986], [1.102, 9.49, 25.982], [-3.752, 7.169, 26.002], [3.557, 4.844, 25.994], [1.142, 3.676, 26.728], [2.352, 7.162, 26.728], [-2.55, 4.859, 26.714], [-1.34, 8.331, 26.772], [5.982, 6.007, 26.793]]}}, {"contact_face": "(010)", "contact_strains_percent": [1.0, -2.8], "area_angstrom2": 70.6, "formula": "Ga64Ge40O101Zr26", "electron_barrier_eV": 0.25, "hole_barrier_eV": 3.93, "interface_energy_J_per_m2": -0.73, "rough_electron_barriers_at_the_semiconductors_upper_and_lower_faces_from_the_field_in_its_middle_eV": [0.38, 0.13], "k_mesh": [4, 4, 1], "largest_force_eV_per_angstrom": 0.058, "relaxation_settled": true, "thickest_mixed_layer_angstrom": 0.8, "contact_atoms": 66, "contact_atoms_over_3.6_angstrom_from_the_semiconductors": 42, "structure_from_the_learned_potential": {"lattice_angstrom": [[6.077, 5.808, 0.0], [-6.077, 5.808, 0.0], [-3.328, 0.966, 43.297]], "species": ["Ge", "Ge", "Ge", "Ge", "Ge", "Ge", "Ge", "Ge", "Ge", "Ge", "Zr", "Zr", "Zr", "Zr", "Zr", "O", "O", "O", "O", "O", "O", "Ga", "O", "O", "Ga", "O", "O", "O", "O", "O", "O", "O", "O", "Ga", "Ga", "Ga", "Ga", "Ga", "Ga", "Ga", "Ga", "O", "O", "O", "O", "O", "O", "O", "O", "Ga", "Ga", "Ga", "Ga", "Ga", "Ga", "Ga", "Ga", "O", "O", "O", "O", "O", "O", "O", "O", "O", "O", "O", "O", "O", "O", "O", "O", "Ga", "Ga", "Ga", "Ga", "Ga", "Ga", "Ga", "Ga", "O", "O", "O", "O", "O", "O", "O", "O", "Ga", "Ga", "Ga", "Ga", "Ga", "Ga", "Ga", "Ga", "O", "O", "O", "O", "O", "O", "O", "O", "O", "O", "O", "O", "O", "O", "O", "O", "Ga", "Ga", "Ga", "Ga", "Ga", "Ga", "Ga", "Ga", "O", "O", "O", "O", "O", "O", "O", "O", "Ga", "Ga", "Ga", "Ga", "Ga", "Ga", "Ga", "Ga", "O", "O", "O", "O", "O", "O", "O", "O", "O", "O", "O", "O", "O", "O", "O", "O", "Ga", "Ga", "Ga", "Ga", "Ga", "Ga", "Ga", "Ga", "O", "O", "O", "O", "O", "O", "O", "O", "Ga", "Ga", "Ga", "Ga", "Ga", "Zr", "Ga", "O", "O", "O", "O", "O", "Ge", "Zr", "Zr", "Zr", "Zr", "Zr", "Ge", "Ge", "Ge", "Ge", "Ge", "Ge", "Ge", "Ge", "Ge", "Zr", "Zr", "Zr", "Zr", "Zr", "Ge", "Ge", "Ge", "Ge", "Ge", "Ge", "Ge", "Ge", "Ge", "Ge", "Zr", "Zr", "Zr", "Zr", "Zr", "Ge", "Ge", "Ge", "Ge", "Ge", "Ge", "Ge", "Ge", "Ge", "Ge", "Zr", "Zr", "Zr", "Zr", "Zr"], "cartesian_positions_angstrom": [[-3.74, 6.498, -17.195], [-2.587, 4.161, -17.144], [1.057, 2.944, -17.154], [3.458, 4.104, -17.122], [-1.326, 7.626, -17.114], [-0.138, 5.277, -17.085], [1.072, 8.796, -17.07], [-0.173, 11.095, -17.022], [2.282, 6.457, -16.996], [-1.372, 1.808, -16.898], [0.849, 1.172, -14.846], [1.561, 4.548, -14.781], [-1.781, 5.907, -14.766], [-1.199, 9.278, -14.703], [-3.626, 3.49, -14.593], [-3.918, 5.534, -14.263], [-1.827, 4.034, -14.068], [3.445, 4.809, -13.996], [-2.057, 7.728, -13.956], [1.093, 2.87, -13.898], [0.256, 5.893, -13.872], [4.393, 6.551, -13.711], [0.524, 8.905, -13.612], [2.756, 7.481, -13.586], [1.034, 7.229, -12.936], [1.317, 7.349, -11.119], [-1.547, 1.714, -11.099], [1.54, 4.205, -11.045], [1.519, 1.67, -11.049], [-1.533, 10.076, -11.036], [-1.51, 7.539, -11.022], [-1.438, 4.273, -10.984], [1.558, 9.953, -10.972], [0.042, 2.95, -10.783], [3.032, 2.933, -10.776], [-2.914, 3.096, -10.718], [-0.068, 8.863, -10.684], [-4.547, 5.859, -10.111], [4.544, 5.9, -10.101], [-1.501, 5.921, -10.078], [1.497, 5.76, -10.03], [-0.001, 0.05, -9.089], [-3.034, 5.857, -9.07], [3.03, 5.911, -9.063], [-0.004, 5.882, -9.014], [0.002, 2.899, -8.888], [-3.033, 2.873, -8.871], [3.041, 2.922, -8.879], [0.003, 8.709, -8.836], [1.52, 2.935, -7.83], [-1.504, 2.942, -7.818], [-1.533, 8.753, -7.803], [1.531, 8.748, -7.802], [0.001, 11.578, -7.068], [-3.037, 5.769, -7.061], [3.038, 5.772, -7.052], [-0.003, 5.761, -7.04], [-4.554, 4.573, -7.022], [4.556, 4.577, -7.02], [1.523, 4.566, -7.029], [-1.523, 4.561, -7.006], [4.564, 7.152, -6.906], [-4.557, 7.15, -6.909], [-1.526, 7.151, -6.898], [1.526, 7.152, -6.891], [-3.04, 5.963, -5.074], [0.002, 0.154, -5.078], [0.0, 5.962, -5.071], [3.04, 5.962, -5.073], [-3.038, 8.578, -4.931], [0.0, 2.77, -4.931], [0.0, 8.578, -4.931], [3.038, 8.578, -4.931], [-1.519, 7.369, -4.864], [1.519, 1.561, -4.864], [1.519, 7.369, -4.864], [-1.519, 1.561, -4.864], [-3.038, 4.38, -4.054], [0.0, 10.188, -4.054], [0.0, 4.38, -4.054], [3.038, 4.38, -4.054], [-1.519, 4.423, -3.02], [-4.557, 4.423, -3.02], [1.519, 4.423, -3.02], [4.557, 4.423, -3.02], [-1.519, 7.234, -2.931], [-4.557, 7.234, -2.931], [1.519, 7.234, -2.931], [4.557, 7.234, -2.931], [0.0, 7.276, -1.897], [-3.038, 7.276, -1.897], [3.038, 7.276, -1.897], [0.0, 1.469, -1.897], [-1.519, 4.288, -1.087], [1.519, 10.096, -1.087], [1.519, 4.288, -1.087], [-1.519, 10.096, -1.087], [0.0, 3.079, -1.02], [-3.038, 3.079, -1.02], [3.038, 3.079, -1.02], [0.0, 8.886, -1.02], [0.0, 5.69, -0.913], [-3.038, 5.69, -0.913], [3.038, 5.69, -0.913], [0.0, 11.498, -0.913], [-1.519, 4.504, 0.913], [-4.557, 4.504, 0.913], [1.519, 4.504, 0.913], [4.557, 4.504, 0.913], [-1.519, 7.116, 1.02], [-4.557, 7.116, 1.02], [1.519, 7.116, 1.02], [4.557, 7.116, 1.02], [0.0, 5.907, 1.087], [-3.038, 5.907, 1.087], [3.038, 5.907, 1.087], [0.0, 0.099, 1.087], [-1.519, 2.918, 1.897], [1.519, 8.726, 1.897], [1.519, 2.918, 1.897], [-1.519, 8.726, 1.897], [0.0, 2.961, 2.931], [-3.038, 2.961, 2.931], [3.038, 2.961, 2.931], [0.0, 8.769, 2.931], [0.0, 5.772, 3.02], [-3.038, 5.772, 3.02], [3.038, 5.772, 3.02], [0.0, 11.58, 3.02], [1.519, 5.814, 4.054], [-1.519, 5.814, 4.054], [4.557, 5.814, 4.054], [-4.557, 5.814, 4.054], [0.0, 2.826, 4.864], [3.038, 8.634, 4.864], [-3.038, 8.634, 4.864], [0.0, 8.634, 4.864], [1.519, 1.616, 4.931], [-1.519, 1.616, 4.931], [-1.519, 7.424, 4.931], [1.519, 7.424, 4.931], [1.528, 4.226, 5.066], [-1.527, 4.222, 5.058], [-1.514, 10.043, 5.074], [1.506, 10.038, 5.072], [-0.009, 3.023, 6.895], [3.044, 3.064, 6.909], [-3.056, 3.033, 6.895], [0.008, 5.64, 6.897], [0.0, 8.878, 6.938], [-3.055, 5.638, 6.946], [3.052, 5.658, 7.016], [0.002, 11.428, 7.066], [-1.518, 4.447, 7.026], [1.522, 4.442, 7.044], [4.556, 4.449, 7.046], [-4.538, 4.427, 7.063], [-0.119, 7.221, 7.783], [-3.066, 7.243, 7.825], [0.015, 1.455, 7.854], [2.976, 7.276, 7.843], [-1.568, 7.331, 8.856], [1.416, 7.238, 8.878], [4.524, 7.294, 8.91], [-4.576, 7.193, 8.943], [-1.477, 4.393, 8.956], [1.548, 4.297, 8.974], [-4.364, 4.296, 9.101], [4.597, 4.543, 9.214], [3.054, 3.628, 9.977], [0.161, 9.969, 9.997], [0.025, 4.158, 10.001], [-2.842, 4.934, 10.116], [1.128, 7.144, 10.707], [4.385, 6.46, 10.77], [-3.836, 7.37, 10.94], [0.02, 8.548, 11.158], [2.943, 5.102, 11.251], [2.798, 7.693, 11.299], [0.237, 5.651, 11.321], [-0.14, 11.096, 11.53], [-0.448, 3.024, 12.048], [-1.521, 5.58, 12.9], [1.82, 4.531, 12.917], [-0.368, 9.283, 13.108], [0.705, 0.893, 13.194], [3.256, 8.049, 13.308], [-2.859, 8.004, 13.576], [-3.95, 4.532, 13.747], [0.778, 6.912, 13.901], [4.298, 5.68, 13.976], [0.086, 4.916, 15.196], [-0.962, 1.779, 15.375], [-3.448, 6.301, 15.465], [3.815, 3.865, 15.576], [1.393, 8.647, 15.611], [-1.011, 7.371, 16.295], [0.145, 10.96, 16.336], [2.585, 6.249, 16.313], [1.419, 2.783, 16.314], [-2.269, 3.979, 16.322], [0.779, 6.841, 18.481], [-4.078, 4.538, 18.503], [4.421, 5.697, 18.489], [-2.856, 8.004, 18.495], [-0.429, 3.365, 18.487], [-1.631, 5.683, 18.508], [-0.435, 9.174, 18.506], [1.993, 4.524, 18.508], [0.781, 1.049, 18.509], [3.218, 8.015, 18.504], [0.172, 5.108, 20.707], [1.388, 8.591, 20.69], [3.823, 3.948, 20.694], [-3.468, 6.27, 20.704], [-1.042, 1.626, 20.702], [-1.037, 7.433, 21.474], [0.174, 10.908, 21.47], [2.602, 6.273, 21.471], [1.4, 2.789, 21.462], [-2.263, 3.943, 21.479], [-1.652, 5.698, 23.229], [-0.436, 9.167, 23.24], [1.999, 4.537, 23.229], [0.792, 1.04, 23.204], [3.195, 8.009, 23.243], [-2.859, 8.012, 24.037], [4.422, 5.686, 23.989], [0.772, 6.863, 24.068], [-0.426, 3.37, 23.953], [-4.098, 4.518, 24.03]]}, "structure_relaxed_in_r2scan": {"lattice_angstrom": [[6.077, 5.808, 0.0], [-6.077, 5.808, 0.0], [-3.305, 0.949, 43.229]], "species": ["Ge", "Ge", "Ge", "Ge", "Ge", "Ge", "Ge", "Ge", "Ge", "Ge", "Zr", "Zr", "Zr", "Zr", "Zr", "O", "O", "O", "O", "O", "O", "Ga", "O", "O", "Ga", "O", "O", "O", "O", "O", "O", "O", "O", "Ga", "Ga", "Ga", "Ga", "Ga", "Ga", "Ga", "Ga", "O", "O", "O", "O", "O", "O", "O", "O", "Ga", "Ga", "Ga", "Ga", "Ga", "Ga", "Ga", "Ga", "O", "O", "O", "O", "O", "O", "O", "O", "O", "O", "O", "O", "O", "O", "O", "O", "Ga", "Ga", "Ga", "Ga", "Ga", "Ga", "Ga", "Ga", "O", "O", "O", "O", "O", "O", "O", "O", "Ga", "Ga", "Ga", "Ga", "Ga", "Ga", "Ga", "Ga", "O", "O", "O", "O", "O", "O", "O", "O", "O", "O", "O", "O", "O", "O", "O", "O", "Ga", "Ga", "Ga", "Ga", "Ga", "Ga", "Ga", "Ga", "O", "O", "O", "O", "O", "O", "O", "O", "Ga", "Ga", "Ga", "Ga", "Ga", "Ga", "Ga", "Ga", "O", "O", "O", "O", "O", "O", "O", "O", "O", "O", "O", "O", "O", "O", "O", "O", "Ga", "Ga", "Ga", "Ga", "Ga", "Ga", "Ga", "Ga", "O", "O", "O", "O", "O", "O", "O", "O", "Ga", "Ga", "Ga", "Ga", "Ga", "Zr", "Ga", "O", "O", "O", "O", "O", "Ge", "Zr", "Zr", "Zr", "Zr", "Zr", "Ge", "Ge", "Ge", "Ge", "Ge", "Ge", "Ge", "Ge", "Ge", "Zr", "Zr", "Zr", "Zr", "Zr", "Ge", "Ge", "Ge", "Ge", "Ge", "Ge", "Ge", "Ge", "Ge", "Ge", "Zr", "Zr", "Zr", "Zr", "Zr", "Ge", "Ge", "Ge", "Ge", "Ge", "Ge", "Ge", "Ge", "Ge", "Ge", "Zr", "Zr", "Zr", "Zr", "Zr"], "cartesian_positions_angstrom": [[-3.732, 6.51, -17.176], [-2.585, 4.179, -17.124], [1.027, 2.959, -17.137], [3.423, 4.131, -17.104], [-1.35, 7.664, -17.097], [-0.15, 5.312, -17.077], [1.031, 8.822, -17.044], [-0.19, 11.115, -17.015], [2.249, 6.498, -16.946], [-1.405, 1.834, -16.893], [0.865, 1.182, -14.867], [1.504, 4.483, -14.776], [-1.805, 5.907, -14.768], [-1.205, 9.257, -14.697], [-3.601, 3.486, -14.591], [-3.935, 5.508, -14.262], [-1.817, 4.052, -14.031], [3.4, 4.793, -13.982], [-2.048, 7.725, -13.904], [1.089, 2.833, -13.812], [0.251, 5.867, -13.832], [4.341, 6.503, -13.964], [0.539, 8.909, -13.576], [2.831, 7.525, -13.465], [1.073, 7.219, -12.985], [1.297, 7.342, -11.119], [-1.528, 1.723, -11.002], [1.545, 4.192, -10.991], [1.526, 1.662, -10.984], [-1.526, 10.057, -10.98], [-1.521, 7.531, -10.957], [-1.439, 4.266, -10.933], [1.569, 9.944, -10.922], [0.045, 2.94, -10.79], [3.035, 2.927, -10.774], [-2.909, 3.068, -10.737], [-0.055, 8.835, -10.709], [-4.545, 5.844, -10.092], [4.548, 5.89, -10.094], [-1.501, 5.907, -10.061], [1.494, 5.775, -10.041], [-0.0, 0.046, -9.048], [-3.033, 5.86, -9.024], [3.025, 5.906, -9.04], [0.002, 5.881, -8.984], [0.012, 2.912, -8.864], [-3.033, 2.887, -8.857], [3.044, 2.927, -8.854], [0.009, 8.714, -8.83], [1.524, 2.94, -7.829], [-1.503, 2.945, -7.83], [-1.522, 8.753, -7.814], [1.533, 8.752, -7.811], [0.002, 11.574, -7.072], [-3.036, 5.763, -7.061], [3.039, 5.769, -7.062], [0.0, 5.755, -7.044], [-4.554, 4.564, -6.978], [4.557, 4.569, -6.984], [1.526, 4.56, -6.98], [-1.521, 4.554, -6.969], [4.562, 7.155, -6.882], [-4.557, 7.152, -6.879], [-1.522, 7.154, -6.872], [1.527, 7.156, -6.867], [-3.038, 5.968, -5.047], [0.0, 0.159, -5.051], [0.001, 5.967, -5.046], [3.041, 5.968, -5.048], [-3.038, 8.578, -4.931], [0.0, 2.77, -4.931], [0.0, 8.578, -4.931], [3.038, 8.578, -4.931], [-1.519, 7.369, -4.864], [1.519, 1.561, -4.864], [1.519, 7.369, -4.864], [-1.519, 1.561, -4.864], [-3.038, 4.38, -4.054], [0.0, 10.188, -4.054], [0.0, 4.38, -4.054], [3.038, 4.38, -4.054], [-1.519, 4.423, -3.02], [-4.557, 4.423, -3.02], [1.519, 4.423, -3.02], [4.557, 4.423, -3.02], [-1.519, 7.234, -2.931], [-4.557, 7.234, -2.931], [1.519, 7.234, -2.931], [4.557, 7.234, -2.931], [0.0, 7.276, -1.897], [-3.038, 7.276, -1.897], [3.038, 7.276, -1.897], [0.0, 1.469, -1.897], [-1.519, 4.288, -1.087], [1.519, 10.096, -1.087], [1.519, 4.288, -1.087], [-1.519, 10.096, -1.087], [0.0, 3.079, -1.02], [-3.038, 3.079, -1.02], [3.038, 3.079, -1.02], [0.0, 8.886, -1.02], [0.0, 5.69, -0.913], [-3.038, 5.69, -0.913], [3.038, 5.69, -0.913], [0.0, 11.498, -0.913], [-1.519, 4.504, 0.913], [-4.557, 4.504, 0.913], [1.519, 4.504, 0.913], [4.557, 4.504, 0.913], [-1.519, 7.116, 1.02], [-4.557, 7.116, 1.02], [1.519, 7.116, 1.02], [4.557, 7.116, 1.02], [0.0, 5.907, 1.087], [-3.038, 5.907, 1.087], [3.038, 5.907, 1.087], [0.0, 0.099, 1.087], [-1.519, 2.918, 1.897], [1.519, 8.726, 1.897], [1.519, 2.918, 1.897], [-1.519, 8.726, 1.897], [0.0, 2.961, 2.931], [-3.038, 2.961, 2.931], [3.038, 2.961, 2.931], [0.0, 8.769, 2.931], [0.0, 5.772, 3.02], [-3.038, 5.772, 3.02], [3.038, 5.772, 3.02], [0.0, 11.58, 3.02], [1.519, 5.814, 4.054], [-1.519, 5.814, 4.054], [4.557, 5.814, 4.054], [-4.557, 5.814, 4.054], [0.0, 2.826, 4.864], [3.038, 8.634, 4.864], [-3.038, 8.634, 4.864], [0.0, 8.634, 4.864], [1.519, 1.616, 4.931], [-1.519, 1.616, 4.931], [-1.519, 7.424, 4.931], [1.519, 7.424, 4.931], [1.526, 4.22, 5.031], [-1.526, 4.215, 5.024], [-1.516, 10.036, 5.04], [1.509, 10.03, 5.035], [-0.018, 3.022, 6.855], [3.046, 3.06, 6.87], [-3.052, 3.029, 6.866], [0.01, 5.642, 6.86], [0.009, 8.872, 6.891], [-3.048, 5.638, 6.89], [3.054, 5.66, 6.974], [-0.0, 11.431, 7.009], [-1.514, 4.447, 7.034], [1.522, 4.447, 7.041], [4.558, 4.445, 7.059], [-4.533, 4.434, 7.071], [-0.112, 7.219, 7.769], [-3.062, 7.226, 7.805], [0.002, 1.451, 7.832], [2.979, 7.272, 7.83], [-1.566, 7.344, 8.816], [1.421, 7.236, 8.847], [4.523, 7.268, 8.893], [-4.579, 7.181, 8.873], [-1.47, 4.387, 8.939], [1.548, 4.289, 8.936], [-4.36, 4.315, 9.063], [4.6, 4.491, 9.15], [3.049, 3.591, 9.949], [0.172, 9.986, 9.979], [0.036, 4.186, 10.029], [-2.82, 4.858, 10.195], [1.128, 7.143, 10.69], [4.344, 6.416, 10.756], [-3.947, 7.389, 10.931], [0.062, 8.57, 11.132], [2.929, 5.054, 11.214], [2.808, 7.672, 11.259], [0.193, 5.701, 11.276], [-0.165, 11.087, 11.513], [-0.416, 3.037, 12.086], [-1.563, 5.598, 12.896], [1.888, 4.535, 12.974], [-0.379, 9.262, 13.07], [0.694, 0.89, 13.185], [3.261, 8.015, 13.308], [-2.86, 7.992, 13.601], [-3.944, 4.515, 13.794], [0.762, 6.898, 13.9], [4.31, 5.659, 13.994], [0.096, 4.919, 15.195], [-0.971, 1.799, 15.33], [-3.443, 6.311, 15.5], [3.795, 3.876, 15.615], [1.393, 8.631, 15.607], [-1.009, 7.391, 16.285], [0.156, 10.955, 16.31], [2.583, 6.257, 16.306], [1.408, 2.789, 16.332], [-2.28, 3.982, 16.321], [0.785, 6.848, 18.488], [-4.076, 4.54, 18.499], [4.42, 5.697, 18.482], [-2.87, 8.009, 18.499], [-0.433, 3.375, 18.485], [-1.639, 5.693, 18.501], [-0.437, 9.176, 18.501], [1.99, 4.534, 18.506], [0.774, 1.042, 18.504], [3.219, 8.011, 18.495], [0.169, 5.114, 20.695], [1.391, 8.592, 20.68], [3.825, 3.955, 20.685], [-3.471, 6.274, 20.694], [-1.042, 1.624, 20.683], [-1.036, 7.441, 21.478], [0.173, 10.908, 21.467], [2.6, 6.276, 21.473], [1.398, 2.796, 21.453], [-2.261, 3.948, 21.467], [-1.651, 5.7, 23.216], [-0.433, 9.172, 23.245], [2.0, 4.538, 23.22], [0.792, 1.048, 23.185], [3.199, 8.015, 23.233], [-2.852, 8.016, 23.985], [4.424, 5.693, 23.944], [0.776, 6.864, 24.029], [-0.424, 3.374, 23.905], [-4.091, 4.528, 23.959]]}}], "notes_on_the_results": {"notes": ["in cells 1 and 2 one or more of the contact's atoms have at least four O neighbours, as in their oxide, which the mixed layer's thickness can miss; the barrier is that of this reacted interface", "in cell 1 the two interfaces together hold much more O than the semiconductor's formula gives, as the search could add and remove atoms; a real contact with less O to draw on could have another barrier", "at electron barriers under 0.31 eV the Fermi level is inside r²SCAN's own conduction band, whose electrons may hold the barrier up", "a negative interface energy may mean that the two crystals gain by reacting, or may come from where a free chemical potential was put in its range. The barrier is that of the arrangements found, and another search could give a different one", "the search could add or remove atoms at the chemical potentials given, as if from a reservoir, and the interface energy includes what that gained; had the two crystals been their only source, with pure elements left over, the same cells would give 0.79 J/m², or less if those elements reacted in turn", "the valence edge is the highest level on the k-mesh, without spin–orbit coupling, so the gap and the hole barrier may be a little over this method's converged values"]}, "run_times": ["structure search with the learned potential PET-MAD, 2 runs (231 to 247 atoms): 1,270 to 1,277 s each on 16 vCPUs (AMD EPYC).", "r²SCAN relaxation, 2 runs (231 to 247 atoms): 1,745 to 2,177 s each on 16 vCPUs (Intel Xeon).", "r²SCAN single point (247 atoms): 1,186 s on 60 vCPUs (Intel Xeon).", "r²SCAN single point (231 atoms): 242 s on 60 vCPUs (AMD EPYC)."]}